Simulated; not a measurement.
{"step": "CH3CH* + O* → CH3C* + OH*", "face": "Ru(0001)", "about": "Part of a network of reactions for the thermal atomic layer deposition of Ru on itself. The slab was cut from the crystal at rev-vdW-DF2's lattice (a = 2.711, c = 4.276 Å), and is 6.4 Å thick, with its lowest 50% of atoms held. In rev-vdW-DF2's tests of this slab with Cl, CO and an adatom, a finer k-mesh than the energies' moved an energy of adsorption by up to 0.01 eV (0.5%), a wider cell (where the site was the same) by 0.01 eV (0.6%), and more held layers by 0.07 eV (3.3%), where the percentages are of those energies' mean size.", "method": "Plane-wave PAW DFT in our DFT code. rev-vdW-DF2 made the structures and vibrations, from starts that learned potentials proposed, and r²SCAN+rVV10, optB88-vdW and RPBE are single points on those structures. optB88-vdW is close kin to rev-vdW-DF2, so their agreement shows little, and RPBE has no dispersion, so it binds large fragments too weakly. A star marks what is adsorbed. Each fragment is alone in its cell on a clean face, where a film that grows is crowded and rough. Energies are electronic, with no zero-point energy unless they say so. The slab is Ru64, with its lowest 32 atoms held, in a cell of 1.02 nm² by 22.5 Å, with a dipole correction. Its k-mesh is 2×2 shifted for structures and 3×3 shifted for energies, which are extrapolated from a Gaussian smearing of 0.2 eV. Each energy had a search for lower electronic states. rev-vdW-DF2's also tested for a magnet, and the other methods have spin only where it found one. Wavenumbers are with the slab held still, so by the reduced mass the stretch of a bond to one of its atoms is too low, by up to about half where that atom is much the lighter. Reactants and products are each at their lowest found, and apart, from runs that aren't among those timed here. Atoms count as bonded within 1.22 times the sum of their covalent radii plus 0.1 Å, and hollows of different stacking aren't told apart.", "search": "The learned potential PET-MAD began 36 scans and 80 guesses with the bonds half made, and refined the lowest, which it also tried at 24 other places. DFT tried 1 of the lowest paths, and a lower one may exist. Moves between sites and conformers are taken to be faster than the step. One calculator jumped between all these structures, which is the likely cause of any warning on its trajectory's energy.", "known_errors": ["Against 15 barriers of small molecules on Ru, Rh, Ir and NiAl, derived from measurements (three are those of functionals that match molecular beams, one of them RPBE), the mean absolute error was 0.41 eV (46% of the mean size) in rev-vdW-DF2, 0.50 (55%) in r²SCAN+rVV10, 0.35 (39%) in optB88-vdW and 0.16 (18%) in RPBE. On average rev-vdW-DF2 put the 7 from the gas 0.56 eV (77%) too low, the 5 splittings on the surface 0.29 eV (31%) too low and the 3 recombinations 0.28 eV (22%) too high. In rev-vdW-DF2, 29 differences between them of over 0.2 eV (0.87 on average) were 58% off, and 86% had the right sign. So rev-vdW-DF2 missed our pass mark (0.2 eV and 25%, with differences under 50% off and 85% right in sign). RPBE met it. Trends between faces are barely tested. No measured case had a halogen, a precursor or a large ligand, or was on Mo or a silicide.", "A random 162 steps were searched again on PET-MAD alone, about three times as hard and from another seed. In rev-vdW-DF2 its top was over 0.1 eV lower (about 14% of a typical barrier) in 24, and that much higher in 11. Only 10 of the lower ones were converged saddles that lead to the products, and those were at most 0.5 eV lower.", "As a test of the program alone, VASP made r²SCAN+rVV10 single points on the same structures for 1099 steps of smaller fragments without spin. Its barriers differed from our DFT code's by a mean 0.004 eV (0.6% of their mean size), and by at most 0.03."], "outcome": "The top is a saddle that was converged on DFT's forces, with a negative curvature along its mode. DFT relaxations from its two sides gave the structures before and after it. Those could stop at 0.05 eV/Å, so either may be a shelf and no true minimum.", "top_above_the_reactants_eV": {"rev-vdW-DF2": 1.58, "r²SCAN+rVV10": 1.78, "optB88-vdW": 1.59, "RPBE": 1.5, "range": "0.28 eV, 17% of their mean size (0.20 eV without RPBE)"}, "reaction_energy_eV": {"rev-vdW-DF2": 0.0, "r²SCAN+rVV10": 0.02, "optB88-vdW": -0.02, "RPBE": -0.02, "range": "0.04 eV, of values near zero (0.04 eV without RPBE)", "signs": "too near zero to tell"}, "rates": {"about": "By transition-state theory, at kT/h over the highest in free energy of the top and the two sides, with no tunnelling, diffusion or count of equivalent paths. Where two fragments meet, a constant is per site, and is to be multiplied by both coverages. The adsorbate's atoms vibrate harmonically on a rigid slab, with imaginary modes and those under 50 cm⁻¹ raised to that, which understates the entropy of what is loosely bound.", "°C": [200, 300, 400], "forward": {"rev-vdW-DF2_zero_point_change_to_the_top_eV": -0.1, "rev-vdW-DF2_prefactor_over_the_top_at_300_°C_per_s": "1.6e+13", "log10_rate_constant_per_s": {"rev-vdW-DF2": [-2.6, 0.3, 2.3], "r²SCAN+rVV10": [-4.8, -1.5, 0.7], "optB88-vdW": [-2.7, 0.1, 2.1], "RPBE": [-1.8, 0.9, 2.8], "range": [3.0, 2.4, 2.1], "range_without_RPBE": [2.2, 1.8, 1.6]}}, "backward": {"rev-vdW-DF2_zero_point_change_to_the_top_eV": -0.13, "rev-vdW-DF2_prefactor_over_the_top_at_300_°C_per_s": "2.4e+12", "log10_rate_constant_per_s": {"rev-vdW-DF2": [-3.0, -0.3, 1.6], "r²SCAN+rVV10": [-5.0, -2.0, 0.2], "optB88-vdW": [-3.4, -0.7, 1.3], "RPBE": [-2.4, 0.2, 2.0], "range": [2.6, 2.2, 1.8], "range_without_RPBE": [2.0, 1.7, 1.4]}}}, "in_rev-vdW-DF2": {"apart": {"CH3CH*": "C to 3 Ru; H to 1 Ru", "O*": "O to 3 Ru", "CH3C*": "C to 3 Ru", "OH*": "O to 3 Ru"}, "along_the_path": {"before": {"eV_against_the_top_on_the_structures_mesh": -0.73, "parting_C1–H2_Å": 1.22, "forming_H2–O7_Å": 2.51, "bonded": "C to 3 Ru; H to 1 Ru; O to 3 Ru"}, "top": {"eV_against_the_top_on_the_structures_mesh": 0.0, "parting_C1–H2_Å": 1.5, "forming_H2–O7_Å": 1.38, "bonded": "C to 3 Ru; H to 1 Ru; O to 3 Ru"}, "after": {"eV_against_the_top_on_the_structures_mesh": -1.07, "parting_C1–H2_Å": 2.98, "forming_H2–O7_Å": 0.98, "bonded": "C to 3 Ru; O to 2 Ru"}}, "at_the_top": {"bonds_to_the_slab_Å": {"C1–Ru(s)": [2.05, 2.07, 2.16], "H2–Ru(s)": [1.78], "O7–Ru(s)": [2.04, 2.12, 2.23]}, "own_bonds_Å": {"C1–C3": 1.51, "C3–H4": 1.1, "C3–H5": 1.1, "C3–H6": 1.1}, "bader_charge_e": -1.02, "bader_charges_e": {"C1": -0.55, "H2": 0.29, "C3": 0.04, "H4": 0.03, "H5": 0.03, "H6": 0.03, "O7": -0.88}, "work_function_eV": {"clean": 5.3, "with_it": 4.97}, "d_band_centre_of_the_bonded_atoms_when_clean_eV": -1.46, "largest_move_of_a_slab_atom_Å": 0.11, "wavenumbers_cm-1": "1445i 111 148 152 250 260 341 365 400 470 634 956 973 1055 1333 1402 1408 1595 2907 2969 2991", "structure_Å": "C1 0.00 0.00 1.50; H2 -1.48 0.16 1.70; C3 0.30 -0.01 2.98; H4 1.30 -0.42 3.16; H5 0.27 1.01 3.39; H6 -0.43 -0.63 3.54; O7 -2.82 -0.04 1.49; Ru(s) 0.00 -1.50 0.10; Ru(s) -1.36 0.87 0.08; Ru(s) 1.26 0.84 0.08; Ru(s) -2.80 -1.51 0.06; Ru(s) -4.11 0.82 0.05"}}, "run_times": ["a search for a fragment's poses with the learned potential PET-MAD (70 atoms): 147 s on 16 vCPUs (AMD EPYC).", "a search for a step's saddles with the learned potential PET-MAD (71 atoms): 2,545 s on 16 vCPUs (AMD EPYC).", "rev-vdW-DF2 search for a saddle and its ends in our DFT code, with the learned potential PET-MAD choosing the steps (71 atoms): 282 s on 16 vCPUs (AMD EPYC).", "rev-vdW-DF2 relaxation of a slab in our DFT code (64 atoms): 29 s on 16 vCPUs (AMD EPYC).", "rev-vdW-DF2 single point on a slab in our DFT code, with a search for lower electronic states, 3 runs (64 to 71 atoms): 16 to 310 s each on 16 vCPUs (AMD EPYC).", "r²SCAN+rVV10 single point on a slab in our DFT code, with a search for lower electronic states, 2 runs (64 to 71 atoms): 119 to 130 s each on 16 vCPUs (AMD EPYC).", "optB88-vdW single point on a slab in our DFT code, with a search for lower electronic states, 2 runs (64 to 71 atoms): 32 to 48 s each on 16 vCPUs (AMD EPYC).", "RPBE single point on a slab in our DFT code, with a search for lower electronic states, 2 runs (64 to 71 atoms): 24 to 33 s each on 16 vCPUs (AMD EPYC).", "rev-vdW-DF2 force constants of an adsorbate by finite differences in our DFT code, 2 runs (71 atoms): 174 to 260 s each on 16 vCPUs (AMD EPYC)."]}